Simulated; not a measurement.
{"step": "SiH(CH3)3* → Si(CH3)3* + H*", "covered_by": "F*, 12 in the cell, or 11.8 a nm²", "face": "Ru(0001)", "about": "Part of a network of reactions for the thermal atomic layer deposition of Ru on itself. The slab was cut from the crystal at rev-vdW-DF2's lattice (a = 2.711, c = 4.276 Å), and is 6.4 Å thick, with its lowest 50% of atoms held. In rev-vdW-DF2's tests of this slab with Cl, CO and an adatom, a finer k-mesh than the energies' moved an energy of adsorption by up to 0.01 eV (0.5%), a wider cell (where the site was the same) by 0.01 eV (0.6%), and more held layers by 0.07 eV (3.3%), where the percentages are of those energies' mean size.", "method": "Plane-wave PAW DFT in our DFT code. rev-vdW-DF2 made the structures and vibrations, from starts that learned potentials proposed, and r²SCAN+rVV10, optB88-vdW and RPBE are single points on those structures. optB88-vdW is close kin to rev-vdW-DF2, so their agreement shows little. RPBE has no dispersion, so it binds large fragments too weakly, to the slab and to each other. A star marks what is adsorbed. Energies are electronic, with no zero-point energy unless they say so. PET-MAD ran with D3 dispersion. The slab is Ru64, with its lowest 32 atoms held, in a cell of 1.02 nm² by 25 Å, with a dipole correction. Its k-mesh is 2×2 shifted for structures and 3×3 shifted for energies, which are extrapolated from a Gaussian smearing of 0.2 eV. Each energy had a search for lower electronic states. rev-vdW-DF2's also tested for a magnet, and the other methods have spin only where it found one. In a bond or a structure the slab's atoms are marked (s) and the layer's (l), and z is from the slab's highest atom under the layer alone. Atoms count as bonded within 1.22 times the sum of their covalent radii plus 0.1 Å, and hollows of different stacking aren't told apart. Wavenumbers are with the slab held still, so by the reduced mass the stretch of a bond to one of its atoms is too low, by up to about half where that atom is much the lighter. The layer is held still too, so the stretch of a heavy atom's bond to one of its light atoms can be several times too low. The layer's copies are spectators, and whatever the equation names is added to them. Every structure has that same count, which stay whole on the slab but are arranged anew, and its energy is taken against the layer alone, as its own search arranged it, which needn't be the lowest way. What is added can squeeze the spectators into the rest of a small cell, which can cost more than on a wide face at this coverage. Only a metal atom that is added, bare or in a complex, may bond to spectators, and not if one of its ligands is their like. Any other bond to one counts as another species, and so as another step. Whether such a layer would form, or last at a process's temperature, isn't tested here. Each reactant and product is at its lowest found, in a cell of its own with the whole layer. But SiH(CH3)3* was sought by landing the free molecule, so a lower form may lie behind a barrier. A path may pass through such a form, and the values still count from the given one.", "the_layer_alone_in_rev-vdW-DF2": {"copies_by_their_bonds": {"F to 3 Ru": 8, "F to 1 Ru": 4}}, "search": "The learned potential PET-MAD began 18 scans and 40 guesses with the bonds half made, tried tops in 96 further arrangements of the spectators, and refined the lowest. DFT tried 3 of its lowest paths, and a lower one may exist. Moves between sites, of the spectators too, are taken to be faster than the step.", "known_errors": ["Against 15 barriers of small molecules on Ru, Rh, Ir and NiAl, derived from measurements (three are those of functionals that match molecular beams, one of them RPBE), the mean absolute error was 0.41 eV (46% of the mean size) in rev-vdW-DF2, 0.50 (55%) in r²SCAN+rVV10, 0.35 (39%) in optB88-vdW and 0.16 (18%) in RPBE. On average rev-vdW-DF2 put the 7 from the gas 0.56 eV (77%) too low, the 5 splittings on the surface 0.29 eV (31%) too low and the 3 recombinations 0.28 eV (22%) too high. In rev-vdW-DF2, 29 differences between them of over 0.2 eV (0.87 on average) were 58% off, and 86% had the right sign. So rev-vdW-DF2 missed our pass mark (0.2 eV and 25%, with differences under 50% off and 85% right in sign). RPBE met it. Trends between faces are barely tested. No measured case had a halogen, a precursor or a large ligand, or was on Mo or a silicide.", "That check is of clean faces. Among spectators only two values were checked, water's binding among O on Ru and CO's barrier to burning among O on Rh (with 0.44 of a layer, against the measured 0.5), and the mean absolute error was 0.18 eV (20% of the mean size) in rev-vdW-DF2, 0.33 (37%) in r²SCAN+rVV10, 0.18 (21%) in optB88-vdW and 0.27 (30%) in RPBE. These are too few for a pass.", "A lower arrangement may exist. A fragment that is no step's reactant has seldom had such a start.", "Of 161 random states and tops on covered faces, a search twice as long from another seed found one lower by over 0.1 eV for 29 (18%), by 1.12 eV at most, and only a higher one for 25. It found one for 1 of the 2 that had none.", "In 14 random cases with no spin in the narrower cells, VASP's r²SCAN+rVV10 gave the saddles' heights over their two ends within 0.008 eV of this program's on average (1.0% of their mean size), and 0.04 eV at worst."], "outcome": "The top is a saddle that was converged on DFT's forces, with a negative curvature along its mode. DFT relaxations from its two sides gave the structures before and after it. Those could stop at 0.05 eV/Å, so either may be a shelf and no true minimum.", "top_above_the_reactants_eV": {"covered": {"rev-vdW-DF2": 1.08, "r²SCAN+rVV10": 0.89, "optB88-vdW": 1.16, "RPBE": 1.66, "range": "0.77 eV, 64% of their mean size (0.27 eV without RPBE)"}}, "top_above_the_free_molecule_eV": {"covered": {"rev-vdW-DF2": 0.19, "r²SCAN+rVV10": -0.1, "optB88-vdW": 0.13, "RPBE": 1.95, "range": "2.05 eV, 346% of their mean size (0.29 eV without RPBE)", "signs": "differ"}, "clean": {"rev-vdW-DF2": -0.29, "r²SCAN+rVV10": -0.41, "optB88-vdW": -0.38, "RPBE": 0.35}}, "rise_of_the_top_from_the_clean_face_eV": {"rev-vdW-DF2": 0.48, "r²SCAN+rVV10": 0.31, "optB88-vdW": 0.51, "RPBE": 1.6, "range": "1.29 eV, 178% of their mean size (0.20 eV without RPBE)", "signs": "agree"}, "rates": {"about": "By transition-state theory, at kT/h over the highest in free energy of the top and the two sides, with no tunnelling, diffusion or count of equivalent paths. Where two fragments meet, a constant is per site, and is to be multiplied by both coverages. The adsorbate's atoms vibrate harmonically on a rigid slab, with imaginary modes and those under 50 cm⁻¹ raised to that, which understates the entropy of what is loosely bound. They leave out the layer's own vibrations and the entropy of its arrangements. The products apart have no energy here, so no rise to them is counted.", "°C": [200, 300, 400], "forward": {"rev-vdW-DF2_zero_point_change_to_the_top_eV": -0.04, "rev-vdW-DF2_prefactor_over_the_top_at_300_°C_per_s": "5.1e+12", "log10_rate_constant_per_s": {"rev-vdW-DF2": [1.5, 3.5, 4.9], "r²SCAN+rVV10": [3.6, 5.3, 6.4], "optB88-vdW": [0.8, 2.9, 4.4], "RPBE": [-4.6, -1.5, 0.6], "range": [8.2, 6.8, 5.8], "range_without_RPBE": [2.8, 2.4, 2.0]}}, "from_the_gas": {"about": "Of an ideal gas that is trapped at every collision, and then either leaves or takes this step, on 15 sites a nm². It assumes a free way to where the path begins, which may be a ready hole in the layer, so the real chance may be orders of magnitude lower.", "collisions_per_site_and_s_at_10_Pa": [9400.0, 8500.0, 7900.0], "log10_chance_per_collision_if_the_way_in_is_free": {"rev-vdW-DF2": [-6.8, -6.3, -5.9], "r²SCAN+rVV10": [-3.7, -3.7, -3.7], "optB88-vdW": [-6.1, -5.7, -5.4], "RPBE": [-25.5, -21.7, -19.1], "range": [21.8, 18.0, 15.4], "range_without_RPBE": [3.1, 2.6, 2.2]}}}, "in_rev-vdW-DF2": {"apart": {"SiH(CH3)3*": "H to 1 Ru", "H*": "H to 3 Ru"}, "along_the_path": {"before": {"eV_against_the_top_on_the_structures_mesh": -0.54, "parting_Si5–H6_Å": 1.67, "bonded": "H to 1 Ru"}, "top": {"eV_against_the_top_on_the_structures_mesh": 0.0, "parting_Si5–H6_Å": 2.46, "bonded": "Si to 1 Ru; H to 2 Ru"}, "after": {"eV_against_the_top_on_the_structures_mesh": -0.01, "parting_Si5–H6_Å": 2.77, "bonded": "Si to 1 Ru; H to 3 Ru"}}, "at_the_top": {"bonds_to_the_slab_Å": {"Si5–Ru(s)": [2.88], "H6–Ru(s)": [1.7, 1.94]}, "own_bonds_Å": {"C1–Si5": 1.87, "Si5–C7": 1.87, "Si5–C11": 1.86}, "bader_charge_e": 0.42, "bader_charges_e": {"C1": -0.76, "Si5": 2.36, "C7": -0.74, "C11": -0.75}, "work_function_eV": {"the_layer_alone": 7.5, "with_it": 6.32}, "wavenumbers_cm-1": "38i 57 91 107 134 163 177 192 221 232 249 266 274 561 605 651 666 683 733 741 818 846 853 1219 1227 1243 1369 1386 1392 1399 1402 1422 1605 2908 2915 2924 3016 3036 3045 3062 3098 3099", "to_the_nearest_spectators_Å": ["H14–F(l) 2.10", "H4–F(l) 2.21", "H3–F(l) 2.28"], "structure_Å": "C1 0.00 0.00 3.35; H2 0.02 -0.06 4.45; H3 0.85 0.62 3.04; H4 -0.94 0.47 3.06; Si5 0.18 -1.80 2.88; H6 -0.24 -3.48 1.13; C7 -1.25 -2.79 3.56; H8 -1.25 -2.57 4.64; H9 -1.12 -3.87 3.44; H10 -2.23 -2.50 3.16; C11 1.78 -2.39 3.63; H12 1.61 -2.19 4.71; H13 2.66 -1.81 3.32; H14 1.98 -3.46 3.50; Ru(s) 0.08 -2.22 0.03; Ru(s) -1.33 -4.58 -0.04; F(l) 1.69 -4.76 1.88; F(l) -2.50 -0.18 1.64; F(l) 1.43 2.22 1.52"}}, "notes": ["On the clean face, the saddle's mode hardly changes the reacting Si–H distance, so it's mainly another motion, such as a turn, a slide or an approach to the slab.", "In RPBE the reactant lies above the free molecule at this structure, so barriers and rates from that state mean little there."], "doubts": ["The barrier to getting through the layer from the gas has no estimate here, and may be what limits this step."], "run_times": ["a search for a fragment's layers with the learned potential PET-MAD (88 atoms): 1,569 s on 16 vCPUs (AMD EPYC).", "anneals by molecular dynamics, and relaxations with a learned potential, and not DFT (76 atoms): 120 s on one shared H100.", "relaxations with a learned potential, and not DFT (76 atoms): 2 s on one shared H100.", "rev-vdW-DF2 relaxation of a slab in our DFT code, 4 runs (76 atoms): 44 to 110 s each on 16 vCPUs (AMD EPYC).", "rev-vdW-DF2 single point on a slab in our DFT code, with a search for lower electronic states, 4 runs (76 to 90 atoms): 115 to 497 s each on 16 vCPUs (AMD EPYC, Intel Xeon).", "a search for a fragment's poses with the learned potential PET-MAD (78 atoms): 871 s on 16 vCPUs (Intel Xeon).", "a search for a step's saddles with the learned potential PET-MAD, 2 runs (78 to 90 atoms): 1,398 to 2,767 s each on 16 vCPUs (AMD EPYC, Intel Xeon).", "a search for a fragment's poses among spectators with the learned potential PET-MAD (90 atoms): 373 s on 16 vCPUs (AMD EPYC).", "rev-vdW-DF2 search for a saddle and its ends in our DFT code, with the learned potential PET-MAD choosing the steps (90 atoms): 8,432 s on 16 vCPUs (AMD EPYC).", "r²SCAN+rVV10 single point on a slab in our DFT code, with a search for lower electronic states, 2 runs (76 to 90 atoms): 130 to 280 s each on 16 vCPUs (AMD EPYC, Intel Xeon).", "optB88-vdW single point on a slab in our DFT code, with a search for lower electronic states, 2 runs (76 to 90 atoms): 101 to 162 s each on 16 vCPUs (Intel Xeon).", "RPBE single point on a slab in our DFT code, with a search for lower electronic states, 2 runs (76 to 90 atoms): 51 to 76 s each on 16 vCPUs (AMD EPYC, Intel Xeon).", "rev-vdW-DF2 force constants of an adsorbate by finite differences in our DFT code, 3 runs (90 atoms): 841 to 980 s each on 16 vCPUs (Intel Xeon)."]}